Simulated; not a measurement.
{"material": "amorphous SiO₂/largely crystalline HfO₂ with an oxide layer of 50% W and 50% Yb, at 10.9×10¹⁴ cations/cm²", "family": "thinner and thicker dipole layers between amorphous silica and largely crystalline hafnia", "design": {"dopant": "Yb", "codopant": "W", "share": 50, "cations": 12}, "added_cations_1e14_per_cm2": {"W": 5.44, "Yb": 5.44}, "method": "Learned potentials made this structure. NEP89 quenched the two films, and PET-MAD relaxed them, and then, with every mass set to 25 u, melted the middle of the stack at 5000 K, held it at 3200 K for 4.5 ps, cooled it to 1400 K in 9 ps and then to 100 K, and relaxed it. r²SCAN in VASP at 420 eV (PAW, Γ point, dipole correction) then relaxed it for up to 12 steps, towards 0.12 eV/Å. Atoms tagged 0 stayed where the potentials put them, and those tagged 2 moved as one body. A threshold shift is the vacuum step of a blank, which is the same stack with a layer of HfO₂, less this stack's. The learned potential is poor for open 4f shells, so it melted Lu in place of Yb, and only the DFT relaxation tells the two apart. There Yb is trivalent, with its 4f electrons held in the core, so their levels are left out of the gap. Our DFT code has no PAW file of Eu, Gd or Yb with 4f in the core, so VASP calculated these cells. The undoped ones are our DFT code's. The blank's layer has as many cations as this one. What HSE06 adds to the blank is taken from a blank with eight. No cell was tested for whether bonds still join the silica to the hafnia.", "check_against_measurements": "At this dose the method failed its check. With La, Al and Y, mean shifts from the blank were 0.37 V off, where predicting no shift gives 0.29, though the three came out in the measured order. From the stack with no layer, which wasn't the check's zero, they were 0.20 V off. The measured values were interpolated or scaled from other doses, and the other elements and quantities are unchecked at this one. No measured shift was compared for W. No measured shift was compared for Yb.", "limits": "There is no silicon channel, gate metal or fixed charge, and the layer was put at the interface by hand. The potentials have no explicit long-range electrostatics. PET-MAD's energies favour large dipoles more than r²SCAN's do, so it probably exaggerates differences between layers. The slab's free faces can set its gap. The melt's height is fixed by an assumed volume for each oxide, which the added thickness mostly repeats.", "note": "This is one small glass. Its step scatters from glass to glass by 0.6 to 1.2 V, depending on the layer, so only the mean of many is a prediction. A state's shares are of its weight inside VASP's PAW spheres, and another division would give other shares.", "zero_of_the_shifts": "The blank only adds HfO₂ to HfO₂, which should shift nothing, yet its vacuum step lies 0.41 ± 0.05 V from that of the stack with no layer, for an unknown cause. So the zero of these shifts is unsure by about that much, and those from the blank were mostly more negative than the measured ones. This layer's mean shift is negative from the blank and positive from the stack with no layer, so the calculation doesn't show which way it moves a threshold.", "threshold_shift_of_all_cells_V": {"mean": -0.281, "standard_error": 0.092, "cells": 128, "mean_from_the_stack_with_no_layer": 0.129}, "r2SCAN": {"vacuum_step_hafnia_less_silica_eV": -1.687, "slab_gap_eV": 2.879, "highest_filled_state_shares": {"O": 0.93, "Si": 0.01, "Hf": 0.0, "Yb": 0.06, "W": 0.0}, "lowest_empty_state_shares": {"O": 0.22, "Si": 0.01, "Hf": 0.0, "Yb": 0.04, "W": 0.73}, "threshold_shift_V": 0.943, "largest_force_left_eV_per_angstrom": 0.317, "dopants": {"W": {"effective_coordination_number": 4.43, "oxygen_bond_angstrom": 1.836, "share_of_its_oxygens_on_Si": 0.15, "share_of_its_oxygens_on_Hf": 0.33}, "Yb": {"effective_coordination_number": 5.28, "oxygen_bond_angstrom": 2.185, "share_of_its_oxygens_on_Si": 0.19, "share_of_its_oxygens_on_Hf": 0.42}}, "Si_O_Si_bridges": 43, "oxygens_on_one_Si": 10, "O_O_bonds": 0}, "structure_from_the_learned_potentials": {"cell_angstrom": [10.5, 10.5, 32.0], "elements": "O O O Si O Si O Si O O O Si Si O Si O Si O O Si O O O Si Si O O O Si Si O Si O Si O Si O Si O Si O O Si O Si O O O O Si O O O O O O O O O O Si O Si O Si O O O O O Si O Hf Hf O Hf O O O O O O Hf O Hf Hf O Hf O Hf O O O O O Hf Hf Hf O O Hf O Hf O O O O Hf Hf O O O Hf O O O Hf O O Hf O O O Hf O O O O O O Hf O Hf O O O Hf O O Hf O O Hf O Yb O W O Yb O O O O O W O O Yb O W Yb O O W O O W Yb O O O O W O O O O Yb O O O O O", "tags": "111010011010001111101001000000111001010101100100101101010011110010001110222112122122121111221112111212121121212122121122212221212111212212121221111111111111111111111111111111111111111", "positions_angstrom": [[2.798, 5.678, 10.169], [5.531, 6.349, 10.494], [4.698, 0.339, 10.045], [3.048, 6.274, 8.667], [7.39, 2.897, 12.251], [3.704, 4.766, 6.202], [3.866, 1.414, 7.712], [6.75, 5.596, 15.214], [3.403, 0.654, 12.283], [5.513, 8.206, 5.587], [5.067, 8.707, 14.767], [8.765, 9.824, 6.52], [5.03, 0.634, 8.529], [2.208, 0.648, 5.763], [3.641, 10.167, 11.07], [5.756, 2.108, 14.141], [5.661, 7.334, 9.169], [7.277, 4.234, 14.53], [8.383, 1.622, 10.078], [8.962, 6.721, 6.711], [5.197, 5.987, 14.976], [8.94, 5.704, 7.99], [10.147, 10.12, 5.675], [1.658, 7.032, 13.251], [7.987, 1.631, 8.506], [7.657, 6.452, 5.74], [0.04, 3.918, 9.148], [5.44, 9.821, 7.637], [5.764, 9.775, 6.03], [8.961, 4.293, 8.787], [4.206, 8.713, 11.582], [5.51, 7.761, 11.379], [0.75, 1.387, 9.52], [3.611, 1.467, 6.112], [2.461, 5.691, 5.599], [4.762, 7.266, 14.078], [8.666, 0.412, 7.709], [8.434, 2.914, 11.064], [1.766, 6.825, 7.845], [1.024, 10.289, 9.346], [6.324, 6.992, 7.784], [8.138, 4.265, 10.178], [2.587, 4.714, 11.498], [6.371, 1.542, 8.579], [6.106, 6.777, 6.179], [6.385, 10.006, 16.744], [8.414, 3.063, 7.857], [5.112, 5.533, 5.776], [2.364, 9.878, 10.119], [1.471, 6.856, 6.236], [6.321, 8.517, 10.123], [10.387, 9.441, 10.167], [4.819, 0.511, 5.435], [1.55, 5.679, 12.384], [8.879, 8.308, 7.116], [3.335, 2.758, 17.707], [3.632, 4.993, 7.822], [3.628, 3.132, 5.789], [0.704, 6.967, 14.61], [10.002, 2.887, 11.503], [10.31, 9.155, 11.752], [7.724, 6.806, 14.928], [1.202, 9.896, 6.182], [1.726, 8.403, 5.702], [7.157, 2.762, 13.845], [1.096, 9.805, 7.786], [4.09, 7.516, 8.865], [7.354, 10.024, 5.703], [3.667, 8.5, 16.964], [1.939, 3.348, 10.868], [0.578, 2.836, 10.244], [10.402, 6.494, 5.969], [4.16, 9.428, 26.131], [9.417, 9.423, 26.143], [5.306, 0.675, 26.565], [3.244, 9.433, 22.453], [4.273, 4.19, 22.331], [0.38, 2.423, 24.746], [1.81, 7.706, 22.889], [5.632, 5.927, 24.746], [5.303, 4.178, 26.56], [3.937, 7.188, 19.761], [4.156, 5.924, 26.13], [8.162, 2.423, 24.56], [7.406, 9.532, 18.44], [1.498, 0.675, 25.028], [7.06, 4.172, 22.889], [0.542, 7.64, 21.203], [4.363, 7.597, 22.432], [5.826, 7.795, 20.836], [0.383, 9.425, 24.748], [8.158, 5.927, 24.559], [1.779, 0.632, 22.851], [1.743, 2.407, 21.0], [9.936, 9.335, 20.885], [1.492, 7.674, 25.024], [8.452, 2.488, 22.489], [5.881, 0.596, 21.243], [7.056, 7.778, 22.843], [2.866, 0.68, 26.504], [3.113, 2.427, 22.426], [0.06, 7.669, 26.558], [3.252, 5.94, 22.577], [5.302, 7.675, 26.562], [1.976, 5.903, 21.077], [9.722, 2.473, 20.665], [8.121, 0.675, 26.522], [8.352, 5.949, 22.418], [4.157, 2.424, 26.133], [9.566, 0.722, 22.563], [2.905, 5.921, 24.542], [1.948, 9.43, 20.925], [1.494, 4.173, 25.026], [2.911, 9.436, 24.543], [2.723, 5.902, 17.334], [5.638, 9.428, 24.751], [0.526, 0.671, 21.116], [6.499, 7.906, 18.935], [2.863, 4.176, 26.499], [9.414, 2.421, 26.143], [0.378, 5.922, 24.743], [6.779, 6.034, 21.048], [8.117, 7.676, 26.516], [6.748, 4.176, 25.042], [0.059, 4.172, 26.561], [9.788, 6.067, 17.334], [2.91, 2.423, 24.542], [8.87, 3.334, 17.201], [2.863, 7.677, 26.494], [9.59, 7.639, 22.724], [8.506, 9.37, 22.464], [8.072, 4.565, 19.383], [9.412, 5.921, 26.142], [1.274, 9.268, 17.08], [8.116, 4.174, 26.516], [8.166, 9.433, 24.56], [0.538, 4.17, 21.16], [0.064, 0.672, 26.563], [4.327, 0.749, 22.624], [6.752, 0.676, 25.046], [7.051, 0.621, 22.912], [5.637, 2.425, 24.752], [6.747, 7.676, 25.043], [1.765, 4.142, 22.907], [5.847, 4.181, 20.901], [9.564, 4.174, 22.629], [4.588, 1.992, 18.575], [4.14, 0.251, 18.01], [9.265, 7.856, 14.214], [8.585, 1.912, 14.259], [4.135, 4.667, 19.567], [5.84, 7.264, 12.86], [3.794, 0.578, 15.362], [3.187, 7.212, 13.769], [4.64, 9.791, 16.202], [4.418, 2.089, 20.435], [7.04, 2.379, 21.001], [1.089, 7.165, 16.846], [7.198, 9.466, 20.855], [10.158, 0.922, 14.189], [3.709, 2.174, 13.577], [9.194, 8.962, 17.442], [1.431, 7.412, 19.077], [8.453, 4.948, 17.7], [1.312, 4.543, 19.212], [10.325, 1.143, 16.35], [10.438, 10.394, 17.603], [3.0, 9.04, 19.041], [9.023, 8.358, 12.251], [4.562, 9.562, 20.741], [8.951, 0.46, 18.74], [6.03, 3.006, 18.228], [2.736, 5.701, 19.114], [10.252, 0.189, 12.49], [1.207, 1.73, 14.179], [1.103, 8.348, 12.42], [3.637, 4.073, 12.536], [8.035, 2.269, 19.09], [9.941, 9.751, 14.838], [6.901, 5.368, 16.858], [0.97, 0.46, 19.013], [6.377, 0.695, 19.168], [9.884, 5.965, 20.904]]}, "structure_after_r2SCAN": {"cell_angstrom": [10.5, 10.5, 32.0], "elements": "O O O Si O Si O Si O O O Si Si O Si O Si O O Si O O O Si Si O O O Si Si O Si O Si O Si O Si O Si O O Si O Si O O O O Si O O O O O O O O O O Si O Si O Si O O O O O Si O Hf Hf O Hf O O O O O O Hf O Hf Hf O Hf O Hf O O O O O Hf Hf Hf O O Hf O Hf O O O O Hf Hf O O O Hf O O O Hf O O Hf O O O Hf O O O O O O Hf O Hf O O O Hf O O Hf O O Hf O Yb O W O Yb O O O O O W O O Yb O W Yb O O W O O W Yb O O O O W O O O O Yb O O O O O", "tags": "111010011010001111101001000000111001010101100100101101010011110010001110222112122122121111221112111212121121212122121122212221212111212212121221111111111111111111111111111111111111111", "positions_angstrom": [[2.817, 5.685, 10.175], [5.584, 6.431, 10.542], [4.685, 0.383, 10.052], [3.048, 6.274, 8.667], [7.431, 2.943, 12.285], [3.704, 4.766, 6.202], [3.866, 1.414, 7.712], [6.833, 5.519, 15.205], [3.309, 0.643, 12.271], [5.513, 8.206, 5.587], [5.164, 8.746, 14.92], [8.765, 9.824, 6.52], [5.03, 0.634, 8.529], [2.208, 0.648, 5.763], [3.632, 10.179, 11.053], [5.732, 1.942, 14.003], [5.667, 7.369, 9.169], [7.164, 4.034, 14.698], [8.378, 1.632, 10.084], [8.962, 6.721, 6.711], [5.33, 6.042, 14.907], [8.94, 5.704, 7.99], [10.147, 10.12, 5.675], [1.787, 7.078, 13.295], [7.987, 1.631, 8.506], [7.657, 6.452, 5.74], [0.04, 3.918, 9.148], [5.44, 9.821, 7.637], [5.764, 9.775, 6.03], [8.961, 4.293, 8.787], [4.252, 8.764, 11.577], [5.594, 7.868, 11.378], [0.79, 1.39, 9.545], [3.611, 1.467, 6.112], [2.461, 5.691, 5.599], [4.903, 7.374, 14.086], [8.666, 0.412, 7.709], [8.445, 2.924, 11.072], [1.766, 6.825, 7.845], [1.042, 10.29, 9.343], [6.324, 6.992, 7.784], [8.149, 4.272, 10.186], [2.631, 4.729, 11.51], [6.371, 1.542, 8.579], [6.106, 6.777, 6.179], [6.411, 10.161, 16.874], [8.414, 3.063, 7.857], [5.112, 5.533, 5.776], [2.387, 9.839, 10.086], [1.471, 6.856, 6.236], [6.35, 8.587, 10.071], [10.413, 9.448, 10.179], [4.819, 0.511, 5.435], [1.651, 5.722, 12.434], [8.879, 8.308, 7.116], [3.387, 2.975, 17.924], [3.632, 4.993, 7.822], [3.628, 3.132, 5.789], [0.888, 7.006, 14.689], [10.014, 2.885, 11.506], [10.328, 9.176, 11.762], [7.962, 6.546, 14.799], [1.202, 9.896, 6.182], [1.726, 8.403, 5.702], [7.133, 2.65, 13.843], [1.096, 9.805, 7.786], [4.09, 7.516, 8.865], [7.354, 10.024, 5.703], [3.65, 8.63, 17.082], [1.942, 3.382, 10.892], [0.594, 2.846, 10.251], [10.402, 6.494, 5.969], [4.286, 9.596, 26.226], [9.543, 9.591, 26.238], [5.432, 0.843, 26.66], [3.319, 9.583, 22.553], [4.366, 4.324, 22.464], [0.506, 2.591, 24.842], [1.894, 7.879, 23.017], [5.758, 6.094, 24.841], [5.429, 4.345, 26.655], [3.959, 7.465, 19.807], [4.282, 6.092, 26.226], [8.288, 2.591, 24.655], [7.432, 9.711, 18.567], [1.624, 0.843, 25.124], [7.163, 4.349, 22.988], [0.6, 7.8, 21.352], [4.418, 7.732, 22.487], [5.826, 7.964, 20.853], [0.509, 9.592, 24.843], [8.284, 6.094, 24.654], [1.867, 0.784, 22.954], [1.792, 2.56, 21.136], [9.984, 9.491, 21.006], [1.618, 7.841, 25.12], [8.544, 2.665, 22.587], [5.948, 0.757, 21.367], [7.162, 7.951, 22.984], [2.992, 0.847, 26.599], [3.199, 2.584, 22.532], [0.186, 7.837, 26.653], [3.338, 6.064, 22.676], [5.428, 7.843, 26.657], [2.028, 6.115, 21.211], [9.779, 2.666, 20.768], [8.247, 0.843, 26.617], [8.421, 6.129, 22.522], [4.283, 2.592, 26.228], [9.639, 0.893, 22.647], [3.031, 6.089, 24.637], [1.987, 9.572, 21.063], [1.62, 4.341, 25.121], [3.037, 9.603, 24.638], [2.808, 6.017, 17.446], [5.764, 9.596, 24.846], [0.594, 0.823, 21.231], [6.552, 8.06, 19.005], [2.989, 4.344, 26.594], [9.54, 2.588, 26.238], [0.503, 6.09, 24.838], [6.807, 6.24, 21.191], [8.243, 7.843, 26.611], [6.874, 4.343, 25.137], [0.185, 4.34, 26.656], [9.845, 6.256, 17.424], [3.036, 2.59, 24.637], [8.951, 3.516, 17.352], [2.989, 7.845, 26.589], [9.671, 7.808, 22.837], [8.562, 9.529, 22.56], [8.063, 4.775, 19.491], [9.538, 6.089, 26.237], [1.266, 9.377, 17.179], [8.242, 4.342, 26.611], [8.292, 9.6, 24.656], [0.606, 4.334, 21.272], [0.19, 0.84, 26.658], [4.407, 0.917, 22.744], [6.878, 0.844, 25.141], [7.137, 0.767, 23.017], [5.763, 2.593, 24.847], [6.873, 7.844, 25.138], [1.863, 4.322, 23.004], [5.938, 4.352, 21.011], [9.65, 4.343, 22.738], [4.66, 2.14, 18.71], [4.161, 0.414, 18.084], [9.415, 7.777, 14.164], [8.55, 1.807, 14.268], [4.196, 4.94, 19.811], [5.996, 7.504, 12.886], [3.801, 0.632, 15.408], [3.332, 7.312, 13.737], [4.67, 9.886, 16.3], [4.467, 2.258, 20.567], [7.109, 2.53, 21.129], [1.204, 7.27, 16.906], [7.229, 9.617, 20.951], [10.182, 0.898, 14.23], [3.661, 2.151, 13.552], [9.17, 9.119, 17.566], [1.47, 7.559, 19.16], [8.486, 5.15, 17.797], [1.368, 4.723, 19.36], [10.317, 1.201, 16.375], [10.435, 10.51, 17.704], [2.934, 9.29, 19.112], [9.029, 8.387, 12.243], [4.608, 9.755, 20.86], [8.994, 0.646, 18.856], [6.09, 3.211, 18.407], [2.782, 5.922, 19.246], [10.305, 0.191, 12.511], [1.229, 1.739, 14.201], [1.093, 8.345, 12.482], [3.687, 4.066, 12.533], [8.098, 2.466, 19.21], [9.997, 9.708, 14.866], [6.945, 5.484, 16.878], [1.035, 0.537, 19.127], [6.411, 0.875, 19.284], [9.938, 6.131, 21.027]]}, "run_times": ["melt and quench of 2 cells with the learned potential PET-MAD, 64 runs (183 atoms): 2,363 to 5,221 s each on 4 vCPUs (AMD EPYC, Intel Xeon).", "r²SCAN relaxation in VASP, 128 runs (183 atoms): 1,918 to 6,652 s each on 16 vCPUs (AMD EPYC, Intel Xeon).", "HSE06 single point in VASP, 4 runs (183 atoms): 1,917 to 3,871 s each on 16 vCPUs (AMD EPYC)."]}